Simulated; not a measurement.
{"formula": "Mn6O7F5", "space_group": "Amm2", "property": "relaxed structure and formation energy", "method": {"name": "r²SCAN+U (U = 1.7 eV on Mn)", "program": "dft", "known_error": "On oxides and halides with a U in our tests, it missed measured formation enthalpies by 0.03 eV per atom and volumes by 1% on average. Its competing phases and elements may have used any of our builds. Put on one zero, their energies agreed within 0.13 meV per atom in nine of ten, but about one magnetic run in fifty ended in another state."}, "notes": ["A learned potential took the relaxation's first steps, and DFT finished it. No distortion of lower symmetry was looked for, except any that an order of spins or orbitals brings, so the crystal may be unstable against one.", "The hull is built from a list of measured and predicted phases of these elements, in the same method. Most of those were relaxed by a learned potential and then loosely by DFT, which in a few left the potential's cell as it was.", "The energies of the metals with a U, and of O₂, F₂ and Cl₂, each have a shift that is fitted to measured formation enthalpies.", "In our tests on fluorides of Cr and Co, the method favoured the metal's higher valence by about 0.2 eV per metal atom, which bears on the energy above the hull.", "A label such as Mn1 counts that element's sites, in the structure's order.", "The formation energy is relative to Mn's fitted energy, O₂'s fitted energy and F₂'s fitted energy.", "The relaxed crystal is itself among the listed phases, one from the Materials Project.", "In our tests on oxides, the gap in r²SCAN with a U missed measured ones by 0.5 eV on average, and was about as often too wide as too narrow.", "r²SCAN+U can choose the wrong magnetic order, or give one to a crystal that really has none."], "caution": "Some of these results are doubtful; see the notes after them.", "structure": {"cell": {"a": 8.928, "b": 6.16, "c": 6.928}, "sites": [["Mn", "2a", 0, 0, 0], ["Mn", "2b", 0.5, 0, 0.4747], ["Mn", "4c", 0.1552, 0, 0.4679], ["Mn", "4c", 0.3319, 0, 0.9756], ["O", "2a", 0, 0, 0.2811], ["O", "4e", 0.5, 0.1974, 0.97], ["O", "8f", 0.1623, 0.196, 0.987], ["F", "2a", 0, 0, 0.7188], ["F", "4c", 0.3224, 0, 0.6567], ["F", "4c", 0.3355, 0, 0.2815]], "relaxed_in": "r²SCAN+U (U = 1.7 eV on Mn)", "before_relaxation": {"source": "a calculated one from the Materials Project", "space_group": "Amm2", "cell": {"a": 9.111, "b": 6.269, "c": 7.065}, "sites": [["Mn", "2a", 0, 0, 0], ["Mn", "2b", 0.5, 0, 0.4809], ["Mn", "4c", 0.1585, 0, 0.47], ["Mn", "4c", 0.3323, 0, 0.9781], ["O", "2a", 0, 0, 0.2891], ["O", "4e", 0.5, 0.1972, 0.9764], ["O", "8f", 0.1647, 0.1951, 0.9854], ["F", "2a", 0, 0, 0.6894], ["F", "4c", 0.3246, 0, 0.6617], ["F", "4c", 0.3346, 0, 0.2864]]}}, "values": {"formation_energy_eV_per_atom": -2.265, "energy_above_hull_meV_per_atom": 36, "band_gap_eV": 0.92, "gap_is_direct": false, "least_direct_gap_eV": 1.22, "density_g_per_cm3": 4.68, "volume_Å3_per_atom": 10.58, "magnetic_order": "ferrimagnetic", "kind_of_order_is_decided_in_this_method": false, "net_moment_μB_per_formula_unit": 1.0, "dimensions_of_bonding": 3, "is_polar": true, "nearest_neighbours_Å": {"Mn–O": 1.86, "Mn–F": 1.95}, "neighbours": {"Mn1": "5 O (4 at 1.89 and 1 at 1.95 Å) and 1 F at 1.95 Å [MnO₅F octahedron, angles 80 to 100°]", "Mn2": "2 O at 1.86 Å and 4 F (2 at 1.99 and 2 at 2.03 Å) [MnO₂F₄ octahedron, angles 81 to 103°]", "Mn3": "3 O (2 at 1.88 and 1 at 1.90 Å) and 3 F (1 at 1.98, 1 at 2.06 and 1 at 2.22 Å) [MnO₃F₃ octahedron, uneven bonds, angles 80 to 98°]", "Mn4": "4 O (2 at 1.93 and 2 at 1.94 Å) and 2 F at 2.12 and 2.21 Å [MnO₄F₂ octahedron, uneven bonds, angles 77 to 102°]", "O1, O2 and O3": "3 Mn at 1.86 to 1.95 Å", "F1": "3 Mn (1 at 1.95 and 2 at 2.22 Å)", "F2 and F3": "3 Mn at 1.98 to 2.21 Å"}, "shortest_distances_of_other_pairs_Å": {"Mn–Mn": 2.77}, "lowest_mixture_of_other_formulas": [{"formula": "MnO2", "space_group": "P4_2/mnm", "share_of_atoms": 0.583, "formation_energy_eV_per_atom": -1.836, "structure_is_from": "the Materials Project"}, {"formula": "MnF2", "space_group": "P4_2/mnm", "share_of_atoms": 0.417, "formation_energy_eV_per_atom": -2.953, "structure_is_from": "the Materials Project"}], "energy_above_that_mixture_meV_per_atom": 36}, "notes_on_the_results": {"notes": ["Through its 2 to 5 O and 1 to 4 F, each Mn shares edges with 2 Mn, and corners with 8 Mn (Mn–O/F–Mn 126 to 141°).", "Another structure of this formula, one from the Materials Project in space group Cm, lies 10 meV per atom below the crystal. That structure has a formation energy of −2.275 eV per atom and 11.0 Å³ per atom, and is listed with 18 atoms in its primitive cell. On its own mesh of k-points, that structure's gap is 1.6 eV in r²SCAN+U (a full calculation may find another magnetic order, and a gap that differs by about 1 eV).", "The magnetic order is undecided, since the runs disagree on how the lowest states rank.", "In its magnetic order, a distortion shifts atoms by up to 0.03 Å, which is averaged out in the structure that is given.", "Occupations of the d shells' natural orbitals, out of 1 for each spin, with U = 1.7 eV on Mn: Mn1, majority 0.99 × 3, 0.48, 0.45 and minority 0.33, 0.27, 0.15, 0.14, 0.10; Mn2, majority 1.00, 0.99 × 3, 0.42 and minority 0.24, 0.12, 0.10, 0.07, 0.04; Mn3, majority 0.99 × 3, 0.97, 0.43 and minority 0.25, 0.12 × 2, 0.07, 0.05; Mn4, majority 0.99 × 3, 0.98, 0.44 and minority 0.25, 0.11, 0.09, 0.07, 0.06.", "The electrons with a U may settle in several states, and this is the lowest that a search found in this cell.", "The band gap runs from the top of the valence bands at the zone-boundary point k = (0, 0.5, 0.5) in the majority spin to the bottom of the conduction bands at Γ in the other. The least direct gap within one spin lies at Γ. Here k is in the reciprocal axes of the conventional cell."]}, "run_times": {"relaxation_and_ground_state": ["The learned potential PET-OMat, first guess at the structure, which DFT may not use (18 atoms): 11 s on 4 vCPUs (Intel Xeon).", "r²SCAN+U single point, 17 runs (18 atoms, spin-polarised): from 23 s (48 k-points) to 47 s (128 k-points, light settings) on 4 vCPUs (Intel Xeon), summing to 9.8 min.", "r²SCAN+U single point, 43 runs (spin-polarised): from 12 s (18 atoms, 100 k-points, light settings) to 79 s (36 atoms, 50 k-points, light settings) on 16 vCPUs (Intel Xeon), summing to 21 min.", "r²SCAN+U search for the lowest filling of the orbitals, 2 runs (18 atoms, 16 k-points, spin-polarised, light settings): 35 s to 1.7 min each on 4 vCPUs (Intel Xeon).", "r²SCAN+U relaxation, 9 runs (spin-polarised): from 28 s (18 atoms, 100 k-points, 7 steps) to 2.1 min (18 atoms, 192 k-points, 7 steps) on 16 vCPUs (Intel Xeon), summing to 8.6 min.", "r²SCAN+U single point with band energies, 2 runs (18 atoms, 240 k-points, spin-polarised): 41 s (bands at 29 k-points) and 82 s (bands at 193 k-points) on 16 vCPUs (Intel Xeon).", "Together these used 9.3 vCPU-hours."]}}